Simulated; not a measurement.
{"formula": "Rb3PO4", "space_group": "Pnma", "property": "surface energy and band edges", "of": {"face": "(0 1 1)", "termination": "Rb, with Rb at 0.43 Å and O at 0.62 Å beneath it as cut"}, "method": {"name": "r²SCAN on a slab, with HSE06 for the band edges that are marked so", "program": "dft", "known_error": "In our tests on ten faces, ionisation energies were on average 0.4 eV off in HSE06 and 0.8 in r²SCAN, and up to 1.1 and 1.7 too low (MgO), and seven faces' affinities 0.3 and 0.4 eV off on average, and up to 0.9 and 1.2; the surface energy is untested."}, "notes": ["The cut breaks 16.4 Rb–O (2.78 to 3.07 Å) bonds per nm², for the two new faces together.", "The slab is bare and stoichiometric. A learned potential (PET-OMat) chose its cut and starting positions, from which r²SCAN relaxed it, with its middle held. A reconstruction may have been missed.", "The remaining notes are on the crystal's structure and ground state.", "The gap in r²SCAN is typically 20 to 30% too narrow, by our tests."], "caution": "Some of these results are doubtful; see the notes after them.", "structure": {"cell": {"a": 11.674, "b": 8.439, "c": 6.188}, "sites": [["Rb", "4c", 0.0716, 0.25, 0.1369], ["Rb", "8d", 0.1438, 0.0076, 0.6913], ["P", "4c", 0.3856, 0.25, 0.7805], ["O", "4c", 0.2722, 0.25, 0.9119], ["O", "4c", 0.4875, 0.25, 0.9427], ["O", "8d", 0.1084, 0.5988, 0.1385]], "relaxed_in": "r²SCAN", "starting_structure": "a calculated one from the Materials Project", "slab": {"atoms": 160, "thickness_A": 25.0, "surface_cell": {"a": 10.46, "b": 11.67, "gamma": 90.0}}}, "values": {"surface_energy_J_per_m2": 0.28, "ionisation_energy_eV": 3.8, "electron_affinity_eV": -0.62, "ionisation_energy_hse06_eV": 4.6, "electron_affinity_hse06_eV": -0.82, "tensile_surface_stress_averaged_over_directions_N_per_m": 0.5, "outer_atoms_move_out_from_slab_middle_A": {"Rb": -0.42}}, "ground_state": {"method": "r²SCAN", "program": "dft", "energy_above_hull_meV_per_atom": 0, "magnetic_order": "none"}, "notes_on_the_results": {"notes": ["Relaxing moves O atoms by up to 1.1 Å, so the values are of a face that has rearranged, and may no longer end as it was cut.", "The slab's lowest empty level lies 0.9 eV below the crystal's conduction band. It isn't counted as a state of the face, since it is bound by under 0.7 eV, if at all, and so probably spreads into the vacuum."]}, "run_times": {"this_property": ["The learned potential PET-OMat, first guess at the structure, which DFT may not use (32 atoms): 10 s on 4 vCPUs (AMD EPYC).", "The learned potential PET-OMat, screening and relaxations of candidate slabs, 3 runs (at most 128 atoms): from 77 s (1 face) to 13 min (12 faces) on 16 vCPUs, summing to 18 min.", "r²SCAN relaxation in a fixed cell, 6 runs (cell with vacuum): from 15 s (32 atoms, 6 k-points, 5 steps) to 2.3 min (160 atoms, 4 k-points, 7 steps) on 16 vCPUs, summing to 5.3 min.", "r²SCAN single point, 7 runs (cell with vacuum): from 20 s (64 atoms, 4 k-points) to 2.0 min (160 atoms, 4 k-points) on 16 vCPUs, summing to 5.0 min.", "r²SCAN single point, 5 runs (32 atoms): from 22 s (24 k-points) to 39 s (12 k-points, cell with vacuum) on 4 vCPUs (Intel Xeon), summing to 2.2 min.", "r²SCAN single point with band energies, 3 runs (cell with vacuum): from 61 s (96 atoms, 8 k-points, bands at 14 k-points) to 2.5 min (160 atoms, 4 k-points, bands at 12 k-points) on 16 vCPUs, summing to 4.7 min.", "r²SCAN single point with band energies, 2 runs (32 atoms, bands at 1 k-point): 16 s (12 k-points) and 20 s (18 k-points) on 4 vCPUs (Intel Xeon).", "HSE06 single point with band energies (32 atoms, 12 k-points, bands at 1 k-point): 19 s on 16 vCPUs (AMD EPYC).", "HSE06 single point, 3 runs (4 k-points, cell with vacuum): from 25 s (32 atoms) to 4.1 min (96 atoms) on 16 vCPUs (AMD EPYC), summing to 5.9 min.", "Together these used 11 vCPU-hours.", "These runs were for 3 cuts of its faces together."]}}